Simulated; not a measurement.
{"formula": "Ti2FeNiIr2In2", "space_group": "P-4m2", "property": "magnetic ground state among collinear orders", "method": {"name": "r²SCAN", "program": "dft", "known_error": "On metals of V to Ni other than oxides and halides in our tests, it told rightly whether a magnet has a net moment or is an antiferromagnet in 82 of 96, made strong magnets' net moments 14% too large on average, and gave moments to 13 of 22 that have no magnetic order. Its competing phases and elements may have used any of our builds. Put on one zero, their energies agreed within 0.13 meV per atom in nine of ten, but about one magnetic run in fifty ended in another state."}, "notes": ["The moments are spins alone, and a site's is that within a sphere whose radius is about 0.4 of its atom's shortest bond.", "A label such as Ir2 counts that element's sites, in the structure's order.", "The values with spin–orbit coupling rest on a further run, with no atom moved and the spins started along c. All the others leave it out.", "r²SCAN puts the magnetic metals Cr, Fe and Co too low in energy beside many of their compounds, so one that has been made can seem unstable, most of all where that element is among its competing phases.", "Plain r²SCAN's moments in the antiferromagnetic metals that we tested were about right where the measured ones are large, but 1 to 2 μB too high where those are about 2 μB or less. Plain r²SCAN also gives moments, small or large, to many metals that have no magnetic order."], "caution": "Some of these results are doubtful; see the notes after them.", "structure": {"cell": {"a": 4.4, "c": 6.258}, "sites": [["Ti", "2g", 0, 0.5, 0.2455], ["Fe", "1a", 0, 0, 0], ["Ni", "1c", 0.5, 0.5, 0.5], ["Ir", "1b", 0.5, 0.5, 0], ["Ir", "1d", 0, 0, 0.5], ["In", "2g", 0, 0.5, 0.7471]], "relaxed_in": "r²SCAN", "starting_structure": "a calculated one from the Open Quantum Materials Database"}, "values": {"magnetic_order": "antiferromagnetic", "kind_of_order_is_decided_in_this_method": true, "net_moment_μB_per_formula_unit": 0.0, "site_moments_μB": {"Fe": [2.45, -2.45], "Ir2": [0.13, -0.13]}, "with_spin_orbit": {"sizes_of_spin_moments_μB": {"Fe": 2.46}}, "without_it_on_the_same_k_points": {"sizes_of_spin_moments_μB": {"Fe": 2.45}}, "list_of_orders": [{"order": "the ground state's order (spins opposed in all of the Fe–Fe pairs at 4.33 Å and none at 6.48 Å)", "energy_meV_per_magnetic_atom": -19.1}, {"order": "parallel spins on Fe with Ni opposed", "energy_meV_per_magnetic_atom": 0}, {"order": "spins opposed in all of the Fe–Fe pairs at 4.33 Å and all at 6.48 Å", "energy_meV_per_magnetic_atom": 45}, {"order": "spins opposed in half of the Fe–Fe pairs at 4.33 Å and none at 6.48 Å (1.9 μB on Fe)", "energy_meV_per_magnetic_atom": 65}]}, "ground_state": {"method": "r²SCAN", "program": "dft", "energy_above_hull_meV_per_atom": 106}, "notes_on_the_results": {"notes": ["By their coarse meshes of k-points, the list's energies can be several meV off.", "Spins are opposed in all of the Fe–Fe pairs at 4.40 Å and in none at 6.22 Å. The spins form alternating (110) layers, 3.1 Å apart.", "This is the lowest state found from 12 collinear starts. The list's distances and energies, per Fe, are from rougher runs with fewer k-points, on the structure relaxed from parallel spins. With the two compared states relaxed and with the full k-points, this state lies 37 meV per Fe below the state whose large Fe spins are parallel. The list leaves out further states, from +113 up."]}}